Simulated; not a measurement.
{"formula": "Ca2W3O8", "space_group": "Cm", "property": "electronic permittivity and Born charges", "method": {"name": "HSE06 perturbation theory, with the ions held, on the structure from r²SCAN+U (U = 3 eV on W)", "program": "dft", "known_error": "In our tests of HSE06 on 19 crystals without moments, the electronic permittivity was typically 2% from the measured one, and at worst 35% too low."}, "notes": ["The indices and the reflectance, at normal incidence, hold well below the gap and above the vibrations, and the polarisability is by Clausius and Mossotti's relation. A single permittivity is a mean over directions, and the single index and the reflectance follow from the mean electronic permittivity. The principal indices are listed lowest first, and the birefringence is their spread.", "Tensors have x along a and y in the plane of a and b, and a Born tensor is that of the atom at its site's listed position, with a row for each direction of the field. An element's sites are numbered in the structure's order.", "The structure's stability wasn't tested in HSE06.", "The values leave out spin–orbit coupling.", "The remaining notes are on the crystal's structure and ground state.", "A U works against bonds between atoms of Mo or W, and favours moments in their place. There are such bonds in this crystal, whose energy above the hull may therefore be much too high, unless the competing phases have them too.", "In our tests on oxides, the gap in r²SCAN with a U missed measured ones by 0.5 eV on average, and was about as often too wide as too narrow."], "caution": "The crystal's structure or ground state is in some doubt; see the notes after the results.", "structure": {"cell": {"a": 11.528, "b": 5.834, "c": 5.065, "beta": 105.64}, "sites": [["Ca", "2a", 0, 0, 0], ["Ca", "2a", 0.4416, 0, 0.3269], ["W", "2a", 0.714, 0, 0.0996], ["W", "4b", 0.2142, 0.2694, 0.6687], ["O", "2a", 0.1162, 0, 0.7185], ["O", "2a", 0.3082, 0, 0.5777], ["O", "2a", 0.5797, 0, 0.7378], ["O", "2a", 0.8195, 0, 0.5308], ["O", "4b", 0.117, 0.2771, 0.2647], ["O", "4b", 0.3333, 0.2698, 0.0352]], "relaxed_in": "r²SCAN+U (U = 3 eV on W)", "starting_structure": "a calculated one from the Open Quantum Materials Database"}, "values": {"electronic_permittivity": 5.2, "refractive_index": 2.28, "principal_refractive_indices": [1.883, 2.415, 2.494], "birefringence": 0.611, "reflectance_below_the_gap": 0.152, "electronic_polarisability_Å3_per_formula_unit": 22.8, "electronic_permittivity_tensor": [[3.74, 0, -0.64], [0, 6.22, 0], [-0.64, 0, 5.64]], "born_charges_e": [{"site": "Ca1", "mean": 2.62, "tensor": [[3.37, 0, 0.24], [0, 2.41, 0], [0.43, 0, 2.07]]}, {"site": "Ca2", "mean": 2.78, "tensor": [[3.48, 0, 0.39], [0, 2.06, 0], [0.19, 0, 2.79]]}, {"site": "W1", "mean": 3.28, "tensor": [[3.3, 0, -1.69], [0, 1.68, 0], [-2.69, 0, 4.85]]}, {"site": "W2", "mean": 4.11, "tensor": [[2.07, 0.08, 0.17], [-0.17, 6.42, 0.47], [0.31, 0.32, 3.85]]}, {"site": "O1", "mean": -2.79, "tensor": [[-1.68, 0, 0.32], [0, -5.6, 0], [0.03, 0, -1.09]]}, {"site": "O2", "mean": -2.78, "tensor": [[-2.06, 0, 0.63], [0, -4.91, 0], [1.03, 0, -1.36]]}, {"site": "O3", "mean": -1.06, "tensor": [[-1.63, 0, -0.55], [0, -0.73, 0], [-0.39, 0, -0.82]]}, {"site": "O4", "mean": -1.73, "tensor": [[-1.51, 0, 0.47], [0, -0.65, 0], [0.67, 0, -3.03]]}, {"site": "O5", "mean": -2.61, "tensor": [[-1.96, -0.74, 0.41], [-1.02, -1.99, 0.03], [0.81, 0.77, -3.88]]}, {"site": "O6", "mean": -1.65, "tensor": [[-1.75, 0.25, -0.48], [0.66, -1.56, 0.55], [-0.76, 0.43, -1.66]]}]}, "ground_state": {"method": "r²SCAN+U", "program": "dft", "energy_above_hull_meV_per_atom": 170, "magnetic_order": "none"}, "notes_on_the_results": {"notes": ["The remaining notes are on the crystal's structure and ground state.", "The lowest calculated mixture of competing phases rests on the fitted energy of W, with which that metal's compounds are usually off by 0.1 eV for each of its atoms, and seldom by over 0.3. Alloys and other metal-rich compounds of W are left out in r²SCAN+U, and one of them might lower the mixture."]}, "run_times": {"this_property": ["HSE06 single point (13 atoms, 30 k-points): 15 s on 16 vCPUs (Intel Xeon).", "HSE06 DFPT permittivity and Born charges with their ground state (13 atoms, 30 k-points, further k-points of its own for the field's response): 75 s on 16 vCPUs (AMD EPYC).", "Together these used 24 vCPU-minutes."]}}